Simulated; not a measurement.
{"title": "SiCl₂(g) → SiCl₂*, at two neighbouring rebonded atoms at a step's foot (bare Si and bare Si) on Si(001)-2×1 with rebonded SB steps", "sort": "addition to dangling bonds", "process": "epitaxy on Si from the vapour, or its doping, pretreatment or contamination", "equation": "SiCl₂(g) → SiCl₂*", "surface": "Si(001)-2×1 with rebonded SB steps: a strip of the top layer, three dimers long, that repeats every eight surface spacings. The steps cross its dimer rows, and the lower terrace's first atoms are bonded to their edges. It is clean. The site is two neighbouring rebonded atoms at a step's foot (Si and Si), which are bare. In the equation, * marks a group on the surface.", "molecules": ["dichlorosilylene"], "series": [{"series": "addition to dangling bonds, as the face changes (reaction: SiCl₂(g) → SiCl₂*; crystal: Si; cover of the other sites: none)", "what_changes": "the face", "here": "(001)-2×1 with rebonded SB steps, at two neighbouring rebonded atoms at a step's foot (bare Si and bare Si)"}, {"series": "addition to dangling bonds, as the reaction changes (crystal: Si; face: (001)-2×1 with rebonded SB steps; cover of the other sites: none; at two neighbouring rebonded atoms at a step's foot (bare Si and bare Si))", "what_changes": "the reaction", "here": "SiCl₂(g) → SiCl₂*"}, {"series": "addition to dangling bonds, as the cover of the other sites changes (reaction: SiCl₂(g) → SiCl₂*; crystal: Si; face: (001)-2×1 with rebonded SB steps; at two neighbouring rebonded atoms at a step's foot (bare Si and bare Si))", "what_changes": "the cover of the other sites", "here": "none"}, {"series": "addition to dangling bonds, as the site changes (reaction: SiCl₂(g) → SiCl₂*; crystal: Si; face: (001)-2×1 with rebonded SB steps; cover of the other sites: none)", "what_changes": "the site", "here": "at two neighbouring rebonded atoms at a step's foot (bare Si and bare Si)"}], "method": {"slab": "The slab has 7 atomic layers, and was built at the bulk's r²SCAN+rVV10 lattice constants. Its lowest two layers are held, as is the underside's ending of H. The top's reconstruction and cover were chosen, and weren't tested against others. For this record DFT relaxed all but the 128 held atoms of the slab's 268 (Si₂₀₄H₆₄), in a periodic cell of 15.37 by 30.75 Å at 90° (4.73 nm²) that is 25 Å high.", "dft": "Plane-wave PAW DFT in our DFT code, with a cutoff of 510 eV (around which the plane waves fade out), the single k-point (0.25, 0.25), Gaussian smearing of 0.02 eV and a dipole correction. Each gas is one molecule in a box, at the same cutoff. Structures were converged on r²SCAN+rVV10's own forces, to 0.03 eV/Å unless a doubt says otherwise, by our optimiser, in which a learned potential only chooses the next point. Each energy is then a single point with a search for lower electronic states, magnetic ones included. The values in HSE06-D3(BJ), rev-vdW-DF2 and RPBE are such single points on r²SCAN+rVV10's structures, and not those methods' own minima or saddles. RPBE has no dispersion term, so can put a state that dispersion binds, as it does a large adsorbed molecule, far too high.", "search": "Paths were searched with the potential PET-MAD (PET-MAD-S 1.6, learned from r²SCAN without spin), with D3(BJ) added. From 1 choice of reacting atoms it relaxed 80 poses with the bonds half made, tried to climb from 1 of them to saddles, and drove the bonds from 10 other starts, and found 10 paths, repeats included. One of the lowest paths was then tried in DFT. A lower path, or another reaction altogether, may exist. Any barrier between the gas and the path's start wasn't searched for in DFT.", "zero_point_terms": "They are harmonic, from the vibrations of 10 atoms at and around the reacting bonds, with all the others held. Each is for r²SCAN+rVV10's own states, and needn't suit a method whose value is between others."}, "known_errors": ["This sort of step missed our check against measurements. Against the measured activation energy of acetylene's sticking on Si(001), with zero-point terms added and the lowest of our mechanisms, r²SCAN+rVV10 was 0.50 eV too low (311% of its size). On the same structures the error was 0.48 eV (302%) in HSE06-D3(BJ), 0.41 eV (255%) in rev-vdW-DF2, 0.01 eV (6%) in RPBE. An apparent activation energy of sticking is only a rough measure of the saddle's energy from the gas.", "In 94 random steps of this kind, a second search with two to four times the tries found a path more than 0.1 eV lower, or one with no barrier, in 6, where barriers averaged 1.0 eV. Six slower ones hadn't ended, and neither search can find a mechanism that wasn't among its routes.", "On our structures, mostly of non-metals, VASP's single points repeated 133 of r²SCAN+rVV10's barriers to 0.008 eV on average (1% of their mean size), and 159 reaction energies to 0.012 eV (1%). A finer k-mesh moved such values by under 0.01 eV on average (under 1%), and by 0.17 eV at most.", "Energies are electronic ones, extrapolated to no smearing, with no zero-point, thermal or entropy terms and no spin–orbit coupling. They hold for this slab and coverage, and the slab's size wasn't varied for this case."], "doubts": ["Some of these results are doubtful; see the notes after them."], "reacting_bonds": {"site_and_mechanism": "the Si atom bridges the two sites", "bonds_to_form": ["Si269–Si23", "Si269–Si24"]}, "outcome": "No barrier was found along this path. DFT followed it downhill to the reacted state. It starts 0.28 eV below the reactants apart, with the gas's nearest atom 4.1 Å from one of the surface's.", "values": [{"quantity": "barrier from the path's start to its end", "definition": "No saddle was found, in r²SCAN+rVV10. The other methods didn't test that.", "eV": {"r²SCAN+rVV10": 0.0}}, {"quantity": "reaction energy", "definition": "The energy of the path's end less that of the reactants apart. It's negative where the step releases energy. The product is the minimum in which this path ends, and may not be the lowest.", "eV": {"r²SCAN+rVV10": -3.21, "HSE06-D3(BJ)": -3.26, "rev-vdW-DF2": -2.72, "RPBE": -2.15}, "agreement": "The slab's 3 methods with dispersion agree on the sign, and span 0.54 eV, or 17% of r²SCAN+rVV10's value. RPBE, without dispersion, has the same sign as r²SCAN+rVV10.", "zero_point_term_to_add_eV": {"r²SCAN+rVV10": 0.08}}], "notes": ["HSE06-D3(BJ)'s values are less sure, since the program warned of the surface before the step and the path's end (dispersion reference change).", "In rev-vdW-DF2 the atoms' moments differ much from r²SCAN+rVV10's in the path's end.", "In RPBE the atoms' moments differ much from r²SCAN+rVV10's in the path's end."], "states": {"about": "All of these are r²SCAN+rVV10's, unless a key names another method. An atom's number is its place in the cell, and a bonded neighbour is any atom within about 1.3 times the sum of the covalent radii, which at a saddle can be a mere contact. Energies count from the surface before the step, with any arriving gas far away. Bader's charges are left out where their basins were doubtful, and on a slab with covalent bonds between like atoms, where their signs can mislead. Löwdin's are on another scale, and are too positive by the electrons that their orbitals miss, as their mean shows. Atoms' moments are Hirshfeld's. A slab's gap and edges are those of the whole thin slab at its k-points, surface states and underside included, so they aren't the material's own. Those points omit Γ, so they can overstate even the slab's gap, and serve only to compare states. Where a molecule has no bound empty level, its LUMO is a state of its box. The dipole is the whole cell's, and is positive where its positive end is on top.", "in_order": [{"state": "the surface before the step", "is": "a minimum", "bonded_neighbours_Å": {"Si23": "Si54 2.35, Si55 2.35, Si27 2.47", "Si24": "Si55 2.41, Si56 2.42, Si28 2.52"}, "loewdin_charges_e": {"Si23": 0.2, "Si24": -0.1, "mean of all atoms": 0.04}, "gap_eV": {"r²SCAN+rVV10": 0.39, "HSE06-D3(BJ)": 0.65}, "band_edges_from_the_vacuum_eV": {"r²SCAN+rVV10": {"highest_filled": -5.05, "lowest_empty": -4.66}, "HSE06-D3(BJ)": {"highest_filled": -5.15, "lowest_empty": -4.49}}, "dipole_e_Å": -0.39}, {"state": "the arriving gas", "is": "a molecule of SiCl₂", "bonded_neighbours_Å": {"Si269": "Cl270 2.08, Cl271 2.08"}, "loewdin_charges_e": {"Si269": 0.6, "mean of all atoms": 0.06}, "homo_lumo_gap_eV": {"r²SCAN+rVV10": 3.3, "HSE06-D3(BJ)": 4.12}}, {"state": "the path's start", "is": "no minimum, but the point from which DFT's free relaxation began, as the potential's search placed it", "energy_eV": -0.28, "lengths_Å": {"Si269–Si23": 4.2, "Si269–Si24": 4.38}}, {"state": "the path's end", "is": "a minimum", "energy_eV": -3.21, "lengths_Å": {"Si269–Si23": 2.4, "Si269–Si24": 2.41}, "bonded_neighbours_Å": {"Si23": "Si55 2.39, Si269 2.40, Si54 2.47, Si27 2.49", "Si24": "Si55 2.37, Si269 2.41, Si56 2.45, Si28 2.47", "Si269": "Cl271 2.06, Cl270 2.07, Si23 2.40, Si24 2.41"}, "loewdin_charges_e": {"Si23": 0.0, "Si24": 0.01, "Si269": 0.69, "mean of all atoms": 0.04}, "moments_muB": {"cell": 0.0, "Si21": -0.4, "Si22": 0.3, "Si1": 0.19, "Si7": 0.14}, "gap_eV": {"r²SCAN+rVV10": 0.36, "HSE06-D3(BJ)": 0.58}, "dipole_e_Å": -0.44}]}, "structures": {"about": "Positions in Å of the reacting groups and the atoms that hold them, with the vacuum along +z. The slab is periodic in its plane, so two bonded atoms may be printed a cell apart. The minima and saddles are r²SCAN+rVV10's.", "the path's start": "Si23 7.68 10.69 13.42; Si24 11.49 10.46 14.01; Si27 7.72 13.15 13.57; Si28 11.48 12.94 13.63; Si54 5.67 9.82 12.56; Si55 9.69 9.80 12.56; Si56 13.34 9.81 12.57; Si269 8.84 11.06 17.44; Cl270 8.31 10.00 19.14; Cl271 9.44 12.87 18.25", "the path's end": "Si23 7.85 10.60 13.70; Si24 11.31 10.55 13.72; Si27 7.78 13.09 13.56; Si28 11.44 13.01 13.57; Si54 5.76 9.82 12.64; Si55 9.59 9.84 12.25; Si56 13.37 9.79 12.62; Si269 9.55 9.98 15.27; Cl270 9.52 7.92 15.53; Cl271 9.58 10.85 17.14"}, "notes_on_the_results": {"doubts": ["Each slab's structure was made without spin, and wasn't made again where a single point found a lower state, to keep the steps buckled. ", "The single point of the path's end has a force of 0.27 eV/Å, where the run that made its structure had 0.03. That run had no spin, and the single point has moments."]}, "run_times": ["relaxations with the learned potential PET-MAD and D3(BJ) (268 atoms): 100 s on 8 vCPUs (AMD EPYC).", "r²SCAN+rVV10 relaxation in our DFT code, with the learned potential PET-MAD choosing the steps, 3 runs (268 atoms): 208 to 571 s each on 16 vCPUs (AMD EPYC).", "a run of our DFT code that needed more memory, 7 runs (268 to 271 atoms): 148 to 443 s each on 16 vCPUs (AMD EPYC, Intel Xeon).", "r²SCAN+rVV10 single point in our DFT code, with a search for lower electronic states, 5 runs (268 to 271 atoms): 359 to 1,215 s each on 32 vCPUs (AMD EPYC, Intel Xeon).", "search for the step's paths with the learned potential PET-MAD and D3(BJ) (271 atoms): 874 s on 16 vCPUs (AMD EPYC).", "r²SCAN+rVV10 relaxation of a molecule in our DFT code, with the learned potential PET-MAD choosing the steps (3 atoms): 15 s on 8 vCPUs (AMD EPYC).", "r²SCAN+rVV10 single point of a molecule in our DFT code, with a search for lower electronic states (3 atoms): 24 s on 8 vCPUs (AMD EPYC).", "r²SCAN+rVV10 search for saddles and their ends in our DFT code, with the learned potential PET-MAD choosing the steps (271 atoms): 739 s on 16 vCPUs (AMD EPYC).", "rev-vdW-DF2 single point of a molecule in our DFT code, with a search for lower electronic states (3 atoms): 11 s on 8 vCPUs (AMD EPYC).", "RPBE single point of a molecule in our DFT code, with a search for lower electronic states (3 atoms): 6 s on 8 vCPUs (AMD EPYC).", "HSE06-D3(BJ) single point of a molecule in our DFT code, with a search for lower electronic states (3 atoms): 16 s on 8 vCPUs (AMD EPYC).", "rev-vdW-DF2 single point in our DFT code, with a search for lower electronic states, 2 runs (268 to 271 atoms): 178 to 1,009 s each on 32 vCPUs (AMD EPYC, Intel Xeon).", "RPBE single point in our DFT code, with a search for lower electronic states, 2 runs (268 to 271 atoms): 358 to 1,961 s each on 16 vCPUs (AMD EPYC, AMD EPYC 9755).", "HSE06-D3(BJ) single point in our DFT code, with a search for lower electronic states (268 atoms): 55 s on one H200.", "HSE06-D3(BJ) single point in our DFT code, with a search for lower electronic states (271 atoms): 9,296 s on 32 vCPUs (Intel Xeon).", "r²SCAN+rVV10 force constants by finite differences in our DFT code, 2 runs (268 to 271 atoms): 1,181 to 3,129 s each on 16 vCPUs (AMD EPYC).", "r²SCAN+rVV10 force constants by finite differences in our DFT code (3 atoms): 42 s on 8 vCPUs (AMD EPYC)."]}